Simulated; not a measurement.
{"formula": "BaCa2LaAu", "space_group": "P4/mmm", "property": "Mössbauer parameters", "of": {"nucleus": "197Au"}, "method": {"name": "r²SCAN", "program": "dft", "known_error": "Those of linear gold(I) were 11 to 38% too small, and those of square-planar gold(III) up to 1.9 mm/s off, most of all where the measured one is near zero."}, "notes": ["Spin–orbit coupling is left out, which can move the gradients at and beside Au. In our tests it moved some heavy elements' by next to nothing, and Bi's in Bi₂Se₃ by over half.", "The line was fitted to shifts from −1.47 to +2.45 mm/s, so one outside that range may be further off."], "values": {"sites": {"Au": {"isomer_shift_mm_per_s": null, "quadrupole_splitting_mm_per_s": 4.05, "Vzz_1e21_V_per_m2": 38.2, "asymmetry": 0, "Vzz_axis": "along c (towards a neighbouring La)"}}}, "structure": {"cell": {"a": 5.969, "c": 5.836}, "sites": [["Ba", "1a", 0, 0, 0], ["Ca", "2e", 0, 0.5, 0.5], ["La", "1c", 0.5, 0.5, 0], ["Au", "1d", 0.5, 0.5, 0.5]], "relaxed_in": "r²SCAN", "starting_structure": "a calculated one from the Alexandria database"}, "ground_state": {"method": "r²SCAN", "program": "dft", "energy_above_hull_meV_per_atom": null, "magnetic_order": null}, "notes_on_the_results": {"notes": ["The parameters are for atoms at rest. Velocities are for the γ ray of 77.3 keV. The splitting has the sign of eQVzz, for the ground level's tabulated quadrupole moment Q of +547 mb (Stone, IAEA, INDC(NDS)-0833, 2021).", "At Au the isomer shift comes out as +8.69 mm/s.", "By Löwdin's projections in the DFT code, Au's d orbitals hold 9.58 electrons, and dxy + dx²−y² − (dxz + dyz)/2 − dz² is +0.08, with z along the axis of Vzz. These counts move charge from anions to cations, so they compare only between sites with like neighbours, and to about 0.03 electron. A positive imbalance makes Vzz more positive, but uneven p orbitals, which aren't counted, often outweigh it.", "The isomer shift is against a source in Pt, from the density at the nucleus by a straight line that is fitted to the measured shifts of 12 sites. It misses those by nearly a fifth of their range, so the shift isn't given as a value.", "The remaining notes are on the crystal's structure and ground state.", "We don't give the energy above the hull, which is in doubt."]}, "run_times": {"this_property": ["r²SCAN single point with electric field gradients (5 atoms, 1,936 k-points): 42 s on 4 vCPUs (Intel Xeon).", "r²SCAN single point with electric field gradients on a coarser k-mesh as a check (5 atoms, 896 k-points): 40 s on 4 vCPUs (Intel Xeon).", "r²SCAN single point (5 atoms, 432 k-points): 22 s on 4 vCPUs (Intel Xeon).", "Together these used 6.9 vCPU-minutes."]}}